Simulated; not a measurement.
{"material": "amorphous Ba₃₈B₃₁Si₃₁ oxide", "nominal_atomic_percent": {"B": 12.58, "Ba": 15.42, "O": 59.43, "Si": 12.58}, "how_its_cells_were_made": "The learned potential PET-MAD-S 1.6 cooled 6 melts of about 97 atoms (starting temperature 4000 to 4500 K) at 110 to 120 K/ps, with its pressure corrected to DFT's, to 45% of their starting temperature, and then to 300 K in a few ps. VASP, in r²SCAN+rVV10 without spin, then relaxed each glass's atoms and volume at 0 K. Springs kept the hot anions from pairing. So fast a quench leaves more disorder than a real glass has, and the composition may really crystallise or unmix.", "cell": "Number 6 of 6. One cell's values scatter about the glass's.", "atoms_in_the_cell": {"B": 14, "Ba": 15, "O": 60, "Si": 12}, "structure": {"method": "A learned potential's quench, last relaxed in r²SCAN+rVV10 by our DFT code.", "cubic_cell_side_angstrom": 11.504, "positions_angstrom": {"B": [[5.18, 2.46, 10.31], [6.97, 9.43, 3.56], [0.27, 1.07, 0.58], [4.12, 1.69, 0.84], [3.93, 5.0, 3.46], [9.49, 0.44, 9.41], [5.13, 2.28, 5.05], [9.08, 0.47, 6.24], [4.75, 9.94, 7.86], [5.76, 6.21, 6.92], [1.23, 6.46, 0.5], [0.51, 9.58, 8.03], [7.62, 5.21, 8.15], [7.36, 7.63, 5.32]], "Ba": [[10.87, 8.97, 10.94], [10.56, 9.27, 4.98], [6.74, 2.25, 7.79], [8.38, 6.93, 2.08], [6.73, 11.0, 10.84], [3.42, 8.42, 9.95], [1.45, 3.54, 1.98], [8.24, 8.76, 8.16], [2.93, 11.39, 5.81], [5.63, 5.16, 0.15], [1.94, 10.39, 1.87], [2.27, 1.09, 9.78], [9.93, 4.73, 5.43], [10.32, 3.72, 9.92], [2.3, 3.78, 6.46]], "O": [[4.54, 9.75, 0.43], [3.62, 7.32, 4.85], [8.11, 1.07, 5.36], [10.67, 6.63, 3.85], [5.16, 1.4, 3.95], [5.82, 9.62, 8.6], [8.58, 4.33, 7.87], [8.58, 1.44, 9.52], [8.92, 10.75, 6.68], [8.37, 8.0, 10.91], [10.83, 8.62, 2.14], [3.35, 3.91, 3.94], [10.19, 6.39, 9.86], [6.4, 5.14, 7.42], [5.36, 1.14, 1.28], [3.17, 5.95, 2.71], [4.26, 2.73, 11.41], [6.35, 7.14, 6.13], [1.69, 7.69, 0.29], [10.82, 0.82, 8.94], [3.74, 5.85, 10.12], [5.97, 3.43, 9.87], [3.76, 10.78, 8.14], [7.52, 1.01, 2.72], [7.86, 4.99, 3.88], [7.96, 10.26, 4.02], [0.24, 10.6, 7.08], [2.95, 1.29, 1.28], [6.08, 3.31, 5.06], [6.24, 9.79, 2.47], [1.45, 5.29, 11.27], [0.4, 6.17, 1.6], [1.27, 1.49, 7.25], [1.5, 7.9, 3.38], [3.88, 8.61, 2.65], [0.29, 2.26, 11.45], [5.11, 1.2, 9.81], [2.26, 7.91, 6.96], [6.83, 8.19, 4.12], [0.54, 11.37, 0.02], [9.24, 10.65, 9.73], [2.03, 3.91, 9.07], [0.91, 11.42, 4.18], [0.51, 5.82, 6.65], [5.87, 7.49, 1.21], [10.2, 1.26, 6.46], [4.41, 6.44, 7.16], [8.62, 7.66, 5.68], [6.29, 3.3, 2.46], [5.26, 5.36, 3.56], [4.52, 9.15, 6.6], [11.41, 8.33, 7.65], [4.4, 2.02, 6.13], [0.16, 1.11, 2.0], [8.35, 5.36, 0.02], [7.62, 6.22, 9.1], [1.19, 9.75, 9.13], [0.06, 2.58, 4.15], [9.93, 0.34, 3.69], [1.51, 6.56, 9.01]], "Si": [[0.06, 7.32, 2.73], [3.05, 7.43, 3.36], [11.43, 1.07, 3.62], [6.06, 1.7, 2.61], [6.47, 4.28, 3.8], [2.28, 5.3, 9.81], [0.96, 7.03, 7.57], [11.4, 0.69, 7.44], [8.7, 6.49, 10.41], [8.35, 0.34, 3.92], [5.15, 8.84, 1.6], [3.75, 7.74, 6.39]]}}, "density": {"method": "The volume that VASP's r²SCAN+rVV10 gave after the learned potential's quench.", "known_error": "It was 4% from the measured density (root mean square) in 45 oxide glasses and dense films.", "g_per_cm3": 3.83}, "thermal_conductivity": {"method": "Calculated by the harmonic theory of Allen and Feldman, in r²SCAN+rVV10 without spin, by our plane-wave PAW DFT code. That relaxed the cell's atoms again at its volume, to 0.003 eV/Å, and found its force constants by perturbation theory, at 500 eV and Γ. They were interpolated to 4×4×4 wavevectors, with the long-ranged forces of the Born charges. A mode's diffusivity sums its couplings to the others by the heat flux, and we gave that sum's delta function a Gaussian's standard deviation of 1.2 meV, which is four spacings of the lower half of the modes. The modes have Bose–Einstein statistics, and the structure is frozen at every temperature. Anharmonicity, the long free paths of sound waves, any electrons' heat and a film's interfaces are left out.", "known_error": "It usually reads low, and it failed its check on films. For about 55 bulk oxide glasses at room temperature, it gave a median 0.8 of the measured value, and 0.65 to 1.1 for eight in ten. About a quarter of those were measured as diffusivities, which we multiplied by our own heat capacities. For 19 oxide and nitride films the median was 0.8 too, but that range was 0.5 to 1.6, and it predicted the changes between one laboratory's films no better than assuming none. In–Zn and In–Ga–Zn oxides read 0.45 to 0.75, and no oxide of Hf or Zr could be checked. Other temperatures are nearly unchecked, and the cold values can be much lower still, as Si₃N₄'s was at 100 K.", "cautions": ["Some of these results are doubtful; see the notes after them."], "at_300_k_w_per_m_k": 0.43, "along_x_y_and_z_at_300_k_w_per_m_k": [0.44, 0.403, 0.447], "by_temperature_w_per_m_k": {"100 K": 0.293, "150 K": 0.351, "200 K": 0.386, "250 K": 0.411, "300 K": 0.43, "400 K": 0.457, "500 K": 0.476, "600 K": 0.489}, "notes_on_the_results": {"cautions": ["In this cell, some interpolated modes away from Γ are imaginary, and are left out."]}}, "dielectric_response": {"method": "Perturbation theory in r²SCAN+rVV10 by our DFT code, on a shifted 2×2×2 mesh, with the ions' part from the harmonic modes at Γ. One soft mode can dominate that part in a cell.", "known_error": "These weren't themselves checked against measurements. In 356 oxide cells both constants were a median 2% above those of a method in VASP, whose static constant erred by about 25% against measured oxides. That one was 1.6 to 1.8 times too high for five of nine films with much La or Zr, and only 0.4 to 0.6 of the four highest measured constants, those of Nb₂O₅, SrTa₂O₆, LaLuO₃ and a bismuth borate.", "electronic_dielectric_constant": 2.7, "static_dielectric_constant": 9.46, "mean_born_charges_e": {"B": 2.09, "Ba": 2.63, "O": -1.77, "Si": 3.11}}, "run_times": ["r²SCAN+rVV10 relaxation, perturbation theory with a field and Allen–Feldman sums in our DFT code (101 atoms): 474 s on 16 vCPUs (AMD EPYC)."]}